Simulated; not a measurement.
{"formula": "Gd2W3O12", "space_group": "C2/c", "property": "lattice thermal conductivity", "of": {"temperature_K": 300}, "method": {"name": "the phonons' Boltzmann equation with three-phonon, four-phonon and isotope scattering but none by spins, and wave-like tunnelling between branches, on forces from r²SCAN", "program": "The DFT code, phono3py 4.13 and FourPhonon 1.3, with our own scripts for the force constants", "known_error": "In our test of r²SCAN near 300 K on 44 crystals that are bonded in three dimensions, it lay typically 13% above single crystals' measured values and 50% above polycrystals', and one in ten was off by a factor of 2. None of those was a metal or a magnet, or held hydrogen."}, "notes": ["The crystal is taken as perfectly ordered, and any mixing of its elements on one kind of site, as in a solid solution, would usually lower the conductivity, and greatly if their masses differ widely.", "The conductivity is a mean over directions, for the perfect lattice as it is at 0 K, whether or not that survives to this temperature.", "The force constants were fitted to the forces in 70 randomly displaced supercells, with Born charges found by perturbation theory with PBEsol+U, on the crystal as relaxed in that, with a U of 6.2 eV on W.", "The forces are those of the ferromagnetic state that was calculated, at 0 K. Heat that the spins carry is left out, and so is their scattering of phonons. That scattering would lower the lattice's part, above all where the spins are disordered. In our test at 300 K, MnF₂, MnO and MnTe, and NiO and Fe₂O₃ with a U, came out at 0.7 to 1.4 times their measured conductivities, but Cr₂O₃ at 3.4 times.", "The strongest bonds set the cubic forces' share, which says little of a loosely held atom.", "The carriers' medians are weighted by the heat that each mode carries, and that of the free path needn't be the product of the other two. These medians follow whichever modes still carry the heat, so more scattering can raise them.", "Branches are counted from the lowest at each wavevector.", "The phonons' mesh has 250 wavevectors, and a listed mode's share of the heat is that of all its equivalent wavevectors together. The modes nearest Γ also stand for the longer waves that the mesh misses, so their shares, and those of the lowest frequencies, depend on the mesh.", "Tunnelling between branches is in the conductivity, and is left out of the shares of the heat and of the medians.", "An element's sites are numbered in the order in which the structure lists them.", "The heat capacity and the diffusivity too are the vibrations' alone.", "Wavevectors q are in the reciprocal axes of the conventional cell.", "The values leave out spin–orbit coupling.", "The remaining notes are on the crystal's structure and ground state.", "In a wide-gap oxide of Ti, V, Nb, Ta, Mo or W, the gap in r²SCAN is typically 0 to 15% below the measured edge of absorption, by our tests.", "r²SCAN can choose the wrong magnetic order, or give one to a crystal that really has none."], "caution": "The crystal's structure or ground state is in some doubt; see the notes after the results.", "structure": {"cell": {"a": 7.67, "b": 11.437, "c": 11.44, "beta": 109.84}, "sites": [["Gd", "8f", 0.1779, 0.1267, 0.0933], ["W", "4e", 0, 0.8816, 0.25], ["W", "8f", 0.1564, 0.3574, 0.5516], ["O", "8f", 0.0132, 0.041, 0.891], ["O", "8f", 0.0722, 0.2986, 0.9587], ["O", "8f", 0.1125, 0.2128, 0.4228], ["O", "8f", 0.1382, 0.4665, 0.4412], ["O", "8f", 0.1967, 0.2081, 0.7798], ["O", "8f", 0.2253, 0.4301, 0.6985]], "relaxed_in": "r²SCAN", "starting_structure": "a calculated one from the Materials Project"}, "values": {"conductivity_W_per_m_K": 1.9, "conductivity_by_axis_W_per_m_K": {"a": 2.0, "b": 1.9, "c": 1.8}, "principal_conductivities_W_per_m_K": [1.8, 1.9, 2.1], "isotopically_pure_conductivity_W_per_m_K": 1.9, "conductivity_in_100_nm_grains_W_per_m_K": 1.6, "conductivity_by_axis_within_one_100_nm_grain_W_per_m_K": {"a": 1.7, "b": 1.6, "c": 1.4}, "frequency_below_which_heat_is_carried_in_100_nm_grains_cm-1": {"50%": 49, "90%": 308}, "percent_of_heat_by_the_lowest_three_branches_in_100_nm_grains": 53, "lattice_thermal_diffusivity_mm2_per_s": 0.87, "isochoric_heat_capacity_MJ_per_m3_K": 2.22, "heat_carriers": {"median_free_path_nm": 21, "median_speed_km_per_s": 2.0, "median_lifetime_ps": 8.9, "percent_of_heat_capacity_that_carries_half_the_heat": 0.68}, "frequency_below_which_heat_is_carried_cm-1": {"50%": 39, "90%": 244}, "percent_of_heat_by_frequency_cm-1": {"0 to 50": 62, "50 to 100": 17, "100 to 150": 7, "150 to 200": 2, "200 to 250": 2, "250 to 300": 2, "300 to 350": 1, "350 to 400": 1, "400 to 450": 1, "over 450": 5}, "percent_of_heat_by_branch": {"1": 20, "2": 23, "3": 20, "4": 5, "5": 5, "6": 1, "7 to 102": 26}, "modes_that_carry_the_most_heat": [{"branch": 3, "at": "q = (0, 0, 1/5)", "equivalent_wavevectors": 2, "frequency_cm-1": 27, "speed_km_per_s": 4.2, "lifetime_ps": 29, "percent_of_heat": 3.7}, {"branch": 3, "at": "q = (0, 1/5, 0)", "equivalent_wavevectors": 2, "frequency_cm-1": 23, "speed_km_per_s": 3.7, "lifetime_ps": 34, "percent_of_heat": 3.1}, {"branch": 3, "at": "q = (0, 1/5, 1/5)", "equivalent_wavevectors": 4, "frequency_cm-1": 34, "speed_km_per_s": 3.5, "lifetime_ps": 15, "percent_of_heat": 2.4}, {"branch": 2, "at": "q = (0, 1/5, 1/5)", "equivalent_wavevectors": 4, "frequency_cm-1": 21, "speed_km_per_s": 2.4, "lifetime_ps": 30, "percent_of_heat": 2.2}, {"branch": 2, "at": "q = (1/5, 1/5, 0)", "equivalent_wavevectors": 4, "frequency_cm-1": 27, "speed_km_per_s": 2.4, "lifetime_ps": 25, "percent_of_heat": 2.2}, {"branch": 3, "at": "q = (1/5, 0, 0)", "equivalent_wavevectors": 2, "frequency_cm-1": 38, "speed_km_per_s": 3.6, "lifetime_ps": 16, "percent_of_heat": 2.1}, {"branch": 1, "at": "q = (0, 0, 1/5)", "equivalent_wavevectors": 2, "frequency_cm-1": 12, "speed_km_per_s": 2.0, "lifetime_ps": 73, "percent_of_heat": 2.1}, {"branch": 2, "at": "q = (1/5, 1/5, −1/5)", "equivalent_wavevectors": 4, "frequency_cm-1": 27, "speed_km_per_s": 2.3, "lifetime_ps": 24, "percent_of_heat": 2.0}], "heat_capacity_weighted_anharmonic_linewidth_percent_of_frequency": 2.7, "cubic_forces_at_classical_thermal_displacements_percent_of_harmonic": 14, "four_phonon_percent_of_heat_carrying_phonons_scattering": 6, "tunnelling_percent_of_conductivity": 21}, "ground_state": {"method": "r²SCAN", "program": "dft", "energy_above_hull_meV_per_atom": 0, "magnetic_order": "ferromagnetic", "kind_of_order_is_decided_in_this_method": false}, "notes_on_the_results": {"notes": ["The direction of the lowest principal value lies 6° from c.", "The conductivity would be 6% higher without four-phonon scattering, and unchanged in the relaxation-time approximation.", "Our own correction for the longest sound waves, which phono3py's mesh samples poorly, gives 12% of the conductivity.", "The grains' walls are taken to scatter every phonon. The conductivity in grains includes 0.41 W/(m K) of tunnelling, which was calculated again with the walls' scattering added to the modes' widths. The values by axis within one grain include tunnelling.", "Tunnelling isn't calculated again for the mean values without four-phonon scattering and with one isotope of each element, but is held at 0.40 W/(m K).", "By the fitted force constants, the lowest optical mode at Γ is 40 cm⁻¹, moving the atoms mostly along a, with 51% of its kinetic energy on W (44% on W2), 32% on Gd and 18% on O; and the lowest mode of the waves that double the cell, at q = (0, 0, 1/2), is 28 cm⁻¹, moving the atoms mostly along a, with 54% of its kinetic energy on W (36% on W2 and 18% on W1), 28% on Gd and 18% on O. Under 40 cm⁻¹ the fit can be off by tens of cm⁻¹, and can hide a weak instability. A mode can be low because its atoms are heavy, so these shares needn't show which atom is held most loosely.", "A separate calculation of its harmonic spectrum, by frozen waves, found no imaginary mode at its own wavevectors.", "The remaining notes are on the crystal's structure and ground state.", "Learned potentials relaxed some other structures of this formula and put them higher, and DFT didn't calculate them, so one may still be lower.", "The magnetic order is undecided, since the lowest states are too close to rank with confidence.", "The gap depends on the order: in r²SCAN and on the same k-points, another state, with opposed spins and no net moment, has a gap that is 0.05 eV wider."]}, "run_times": {"this_property": ["Drawing of randomly displaced supercells: 3 s on 4 vCPUs (AMD EPYC).", "r²SCAN single point, 74 runs (spin-polarised): from 23 s (102 atoms, 2 k-points) to 3.9 min (170 atoms, 6 k-points) on 16 vCPUs, summing to 92 min.", "PBEsol+U single point (34 atoms, 24 k-points, spin-polarised): 16 s on 4 vCPUs (AMD EPYC).", "PBEsol+U single point (34 atoms, 96 k-points, spin-polarised): 30 s on 16 vCPUs (Intel Xeon).", "PBEsol+U relaxation (34 atoms, 24 k-points, spin-polarised, 7 steps): 13 s on 16 vCPUs (AMD EPYC).", "PBEsol+U single point with band energies, 3 runs (34 atoms, 96 k-points, spin-polarised): from 53 s (bands at 48 k-points) to 71 s (bands at 10 k-points) on 16 vCPUs (Intel Xeon), summing to 3.2 min.", "PBEsol+U DFPT permittivity and Born charges with their ground state (34 atoms, 24 k-points, further k-points of its own for the field's response, spin-polarised): 2.3 min on 16 vCPUs (Intel Xeon).", "phono3py and FourPhonon, phonon Boltzmann transport with three-phonon scattering and randomly sampled four-phonon processes, after a fit of force constants to given forces (34 atoms, 250 three-phonon q-points): 20 min on 16 vCPUs (AMD EPYC).", "Together these used 32 vCPU-hours."]}}